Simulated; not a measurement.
{"formula": "Nd3RuO7", "space_group": "Amm2", "property": "magnetic ground state among collinear orders", "method": {"name": "r²SCAN", "program": "our DFT code", "known_error": "On insulators without a U in our tests, it told rightly whether a magnet has a net moment or is an antiferromagnet in 124 of 135, missed measured ordered moments by 0.4 μB on average, and gave an order to 9 of 22 that really have none. Its competing phases and elements may have used any of our builds. Put on one zero, their energies agreed within 0.13 meV per atom in nine of ten, but about one magnetic run in fifty ended in another state."}, "notes": ["The moments are spins alone, and a site's is that within a sphere whose radius is about 0.4 of its atom's shortest bond. That holds only a third to three quarters of a 4d or 5d ion's spin.", "A label such as O2 counts that element's sites, in the structure's order.", "Nd is calculated as trivalent, with its 4f electrons held in the core, so their moment and levels are left out. Its PAW file is pslibrary's, regenerated with an added f projector that was set by agreement with VASP."], "caution": "Some of these results are doubtful; see the notes after them.", "structure": {"cell": {"a": 7.514, "b": 10.921, "c": 7.505}, "sites": [["Nd", "4c", 0.2475, 0, 0], ["Nd", "4d", 0, 0.2184, 0.3386], ["Nd", "4e", 0.5, 0.2252, 0.7235], ["Ru", "4c", 0.2515, 0, 0.5347], ["O", "2a", 0, 0, 0.4583], ["O", "2b", 0.5, 0, 0.6216], ["O", "4d", 0, 0.1331, 0.0582], ["O", "4e", 0.5, 0.1308, 0.0027], ["O", "8f", 0.2111, 0.1248, 0.7229], ["O", "8f", 0.2934, 0.127, 0.3628]], "relaxed_in": "r²SCAN", "starting_structure": "a calculated one from the Materials Project"}, "values": {"magnetic_order_without_4f_moments": "antiferromagnetic", "kind_of_order_is_decided_in_this_method": true, "net_moment_without_4f_moments_μB_per_formula_unit": 0.0, "site_moments_without_4f_moments_μB": {"Ru": [1.52, -1.52], "O2": [0.1, -0.1], "O5": [0.11, -0.11], "O6": [0.19, -0.19]}, "list_of_orders": [{"order": "spins opposed in none of the Ru–Ru pairs at 3.77 Å, half at 6.61 Å and all at 7.39 Å", "energy_meV_per_magnetic_atom": -3.8}, {"order": "spins opposed in none of the Ru–Ru pairs at 3.77 Å, all at 6.61 Å and none at 7.39 Å", "energy_meV_per_magnetic_atom": -2.5}, {"order": "the ground state's order (spins opposed in half of the Ru–Ru pairs at 3.77 Å, half at 6.61 Å and all at 7.39 Å)", "energy_meV_per_magnetic_atom": -2.1}, {"order": "spins opposed in all of the Ru–Ru pairs at 3.77 Å, half at 6.61 Å and all at 7.39 Å", "energy_meV_per_magnetic_atom": -1.5}, {"order": "parallel spins", "energy_meV_per_magnetic_atom": 0}]}, "ground_state": {"method": "r²SCAN", "program": "our DFT code", "energy_above_hull_meV_per_atom": 0}, "notes_on_the_results": {"notes": ["By their coarse meshes of k-points, the list's energies can be several meV off.", "The crystal's relaxation began in space group P2_1/m with 44 atoms in the primitive cell, and didn't keep that symmetry, though it ended within 0.03 Å of some that it had lacked.", "Spins are parallel out to 3.73 Å, and opposed in all of the Ru–Ru pairs at 3.78 Å. The pairs that O bridges at over 140° are Ru–O–Ru at 3.73 Å (141°), all parallel; and Ru–O–Ru at 3.78 Å (146°), all opposed.", "This is the lowest state found from 13 collinear starts. The list's distances and energies, per Ru, are from rougher runs with fewer k-points, on the structure to which parallel spins first relaxed. With the two compared states relaxed and with the full k-points, this state lies 5.9 meV per Ru below parallel spins. The order that is lowest in the list ends 8.5 meV per Ru above this one. The list leaves out further states, from −1.3 up.", "Parallel spins gain 10.3 meV per Ru by a distortion that changes the crystal's symmetry, to which an opposed order led, and the comparison allows for that.", "Without a U, the gap in r²SCAN of a compound with moments on an open d shell can be several times too narrow.", "The ground state leaves out spin–orbit coupling, which is strong on Ru, and can change or remove the moments, and with them the order and any gap."]}}